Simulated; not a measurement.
{"material": "amorphous Ta₈₉Hf₁₁ oxide", "nominal_atomic_percent": {"Hf": 3.19, "O": 70.97, "Ta": 25.83}, "how_its_cells_were_made": "The learned potential PET-MAD-S 1.6 cooled 6 melts of about 100 atoms (starting temperature 3800 to 4500 K) at 84 to 99 K/ps, with its pressure corrected to DFT's, to 45% of their starting temperature, and then to 300 K in a few ps. VASP, in r²SCAN+rVV10 without spin, then relaxed each glass's atoms and volume at 0 K. Springs kept the hot anions from pairing. So fast a quench leaves more disorder than a real glass has, and the composition may really crystallise or unmix.", "cell": "Number 3 of 6. One cell's values scatter about the glass's.", "atoms_in_the_cell": {"Hf": 3, "O": 71, "Ta": 26}, "structure": {"method": "A learned potential's quench, last relaxed in r²SCAN+rVV10 by our DFT code.", "cubic_cell_side_angstrom": 11.221, "positions_angstrom": {"Hf": [[2.27, 2.87, 9.18], [9.56, 6.96, 5.95], [9.4, 1.14, 6.46]], "O": [[2.26, 11.2, 1.46], [11.06, 8.39, 2.6], [2.19, 7.53, 9.16], [5.83, 9.52, 6.11], [2.68, 4.23, 3.78], [3.61, 9.41, 4.65], [6.98, 7.22, 1.74], [5.65, 10.53, 2.33], [2.21, 10.21, 8.84], [4.99, 11.11, 8.02], [4.79, 5.2, 2.61], [8.04, 6.79, 4.67], [3.87, 10.19, 10.62], [5.05, 6.26, 4.7], [8.35, 9.58, 3.32], [3.74, 0.67, 3.49], [1.63, 6.2, 2.78], [5.97, 7.13, 6.76], [5.41, 1.93, 1.29], [0.74, 4.15, 5.57], [1.2, 8.98, 6.75], [11.15, 10.71, 10.12], [6.34, 0.49, 4.7], [8.49, 7.08, 7.91], [1.55, 1.32, 10.17], [5.68, 2.32, 9.66], [8.06, 11.05, 6.97], [10.97, 0.29, 7.64], [0.52, 3.01, 8.2], [9.63, 4.95, 6.66], [3.01, 6.35, 0.52], [6.66, 4.48, 4.52], [9.65, 8.4, 10.96], [6.33, 4.79, 8.28], [10.66, 6.17, 4.33], [2.09, 5.36, 7.95], [7.8, 5.03, 2.45], [4.62, 6.55, 9.21], [7.69, 9.85, 0.67], [10.0, 0.29, 4.74], [4.97, 2.71, 4.06], [5.93, 8.65, 9.05], [2.76, 8.67, 2.27], [0.78, 4.2, 1.73], [5.92, 8.2, 3.77], [2.99, 6.91, 5.63], [10.65, 5.54, 9.15], [6.18, 2.0, 6.94], [10.07, 3.73, 3.43], [3.95, 4.1, 9.56], [1.31, 9.04, 0.13], [1.0, 10.43, 3.93], [3.51, 3.54, 0.82], [9.04, 0.65, 10.48], [5.6, 5.27, 0.14], [7.61, 6.67, 10.16], [0.39, 6.55, 0.31], [7.34, 3.6, 0.23], [9.37, 5.5, 0.1], [0.26, 6.64, 6.76], [9.31, 2.12, 8.26], [3.52, 2.22, 7.86], [10.56, 2.94, 10.72], [4.34, 4.23, 6.46], [10.18, 10.7, 1.81], [10.06, 8.78, 5.26], [8.57, 2.62, 5.47], [10.55, 8.41, 8.62], [3.73, 8.52, 7.33], [7.44, 2.06, 2.94], [1.59, 4.5, 10.34]], "Ta": [[11.18, 4.68, 0.1], [0.1, 4.71, 7.32], [8.19, 3.43, 3.84], [3.09, 4.96, 1.92], [5.41, 3.3, 11.2], [9.53, 7.03, 9.61], [4.45, 4.36, 4.64], [10.3, 9.93, 3.8], [6.67, 6.31, 3.58], [9.48, 10.25, 0.2], [5.19, 3.2, 7.95], [0.47, 9.86, 8.21], [7.45, 5.46, 0.56], [6.92, 9.17, 2.29], [6.29, 0.06, 6.5], [6.43, 6.7, 8.45], [5.53, 1.15, 3.04], [3.0, 5.95, 9.84], [4.69, 8.09, 5.48], [1.21, 7.75, 1.59], [2.04, 10.7, 10.92], [2.69, 10.32, 3.23], [2.07, 7.28, 7.17], [0.43, 4.77, 3.78], [4.37, 9.6, 8.83], [10.47, 1.49, 9.53]]}}, "density": {"method": "The volume that VASP's r²SCAN+rVV10 gave after the learned potential's quench.", "known_error": "It was 4% from the measured density (root mean square) in 45 oxide glasses and dense films.", "g_per_cm3": 7.49}, "thermal_conductivity": {"method": "Calculated by the harmonic theory of Allen and Feldman, in r²SCAN+rVV10 without spin, by our plane-wave PAW DFT code. That relaxed the cell's atoms again at its volume, to 0.003 eV/Å, and found its force constants by perturbation theory, at 500 eV and Γ. They were interpolated to 4×4×4 wavevectors, with the long-ranged forces of the Born charges. A mode's diffusivity sums its couplings to the others by the heat flux, and we gave that sum's delta function a Gaussian's standard deviation of 1.1 meV, which is four spacings of the lower half of the modes. The modes have Bose–Einstein statistics, and the structure is frozen at every temperature. Anharmonicity, the long free paths of sound waves, any electrons' heat and a film's interfaces are left out.", "known_error": "It usually reads low, and it failed its check on films. For about 55 bulk oxide glasses at room temperature, it gave a median 0.8 of the measured value, and 0.65 to 1.1 for eight in ten. About a quarter of those were measured as diffusivities, which we multiplied by our own heat capacities. For 19 oxide and nitride films the median was 0.8 too, but that range was 0.5 to 1.6, and it predicted the changes between one laboratory's films no better than assuming none. In–Zn and In–Ga–Zn oxides read 0.45 to 0.75, and no oxide of Hf or Zr could be checked. Other temperatures are nearly unchecked, and the cold values can be much lower still, as Si₃N₄'s was at 100 K.", "at_300_k_w_per_m_k": 0.641, "along_x_y_and_z_at_300_k_w_per_m_k": [0.594, 0.636, 0.693], "by_temperature_w_per_m_k": {"100 K": 0.343, "150 K": 0.457, "200 K": 0.538, "250 K": 0.597, "300 K": 0.641, "400 K": 0.699, "500 K": 0.733, "600 K": 0.755}}, "dielectric_response": {"method": "Perturbation theory in r²SCAN+rVV10 by our DFT code, on a shifted 2×2×2 mesh, with the ions' part from the harmonic modes at Γ. One soft mode can dominate that part in a cell.", "known_error": "These weren't themselves checked against measurements. In 356 oxide cells both constants were a median 2% above those of a method in VASP, whose static constant erred by about 25% against measured oxides. That one was 1.6 to 1.8 times too high for five of nine films with much La or Zr, and only 0.4 to 0.6 of the four highest measured constants, those of Nb₂O₅, SrTa₂O₆, LaLuO₃ and a bismuth borate.", "electronic_dielectric_constant": 4.16, "static_dielectric_constant": 16.5, "mean_born_charges_e": {"Hf": 5.4, "O": -2.44, "Ta": 6.04}}, "run_times": ["r²SCAN+rVV10 relaxation, perturbation theory with a field and Allen–Feldman sums in our DFT code (100 atoms): 742 s on 16 vCPUs (AMD EPYC)."]}